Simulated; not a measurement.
{"series": "Adatoms on Ta(110) with Ti in a quarter of its top layer", "what_changes": "the adatom", "about": "These values are gathered from the members' own records, and the series may have further members that aren't given here. A pair of members is compared in the methods that have both. The methods disagree on it if two put it in opposite orders, each by more than any stated margin, and it's otherwise too close to tell if one is within that margin. Signs are counted likewise. A percentage is null where the mean size is within the margin. Agreement between methods doesn't show that they're right.", "quantities": [{"quantity": "barrier for hopping, in the easiest direction, in eV", "methods_and_checks": ["Plane-wave PAW in the DFT code. Sites and paths were searched on a learned potential that was corrected to each member's first method, and were converged in every semilocal one, while any hybrid's values are single points. A barrier for hopping is the highest saddle on the lowest route that was found from the adatom's lowest site to a copy of it, less that site's energy. On flat faces, mostly of metals, r²SCAN+rVV10's barriers have a median error of 26% against 87 measurements, which misses our mark of 20%. No strained, capped, alloyed or partly covered metal was among them."], "members": [{"member": "Co", "note": "Its own record lists a doubt.", "PBEsol": 0.606, "r²SCAN+rVV10": 0.483, "RPBE": 0.533}, {"member": "Cu", "note": "Its own record lists a doubt.", "PBEsol": 0.359, "r²SCAN+rVV10": 0.393, "RPBE": 0.323}, {"member": "Mo", "note": "Its own record lists a doubt.", "PBEsol": 0.697, "r²SCAN+rVV10": 0.695, "RPBE": 0.668}, {"member": "Ru", "note": "Its own record lists a doubt.", "PBEsol": 0.741, "r²SCAN+rVV10": 0.792, "RPBE": 0.688}, {"member": "W", "note": "Its own record lists a doubt.", "PBEsol": 0.851, "r²SCAN+rVV10": 0.862, "RPBE": 0.828}], "agreement": {"margin": 0.02, "all methods": {"on_each_member's_sign": {"agree": 5, "disagree": 0}, "on_each_pair's_order": {"agree": 9, "disagree": 0, "too_close_to_tell": 1}}, "r²SCAN+rVV10 against PBEsol": {"on_each_member's_sign": {"agree": 5, "disagree": 0}, "on_each_pair's_order": {"agree": 10, "disagree": 0}, "mean_difference": -0.0058, "mean_absolute_difference_as_percent_of_the_mean_size": 6.8, "mean_absolute_difference_in_changes_between_members_as_percent_of_their_mean_size": 34.3}, "RPBE against PBEsol": {"on_each_member's_sign": {"agree": 5, "disagree": 0}, "on_each_pair's_order": {"agree": 9, "disagree": 0, "too_close_to_tell": 1}, "mean_difference": -0.0428, "mean_absolute_difference_as_percent_of_the_mean_size": 6.6, "mean_absolute_difference_in_changes_between_members_as_percent_of_their_mean_size": 11.1}}}, {"quantity": "adsorption energy, in eV", "methods_and_checks": ["Plane-wave PAW in the DFT code. Sites and paths were searched on a learned potential that was corrected to each member's first method, and were converged in every semilocal one, while any hybrid's values are single points. An adsorption energy is from the clean slab and the free atom, and is negative where the atom binds. Against 26 measured adsorption energies of metal atoms, nearly all on metals, r²SCAN+rVV10's median error is 26% (0.53 eV; always guessing the measured median gives 15%), and it binds too strongly in 21. That misses our mark of 10%."], "members": [{"member": "Co", "note": "Its own record lists a doubt.", "PBEsol": -5.651, "r²SCAN+rVV10": -4.632, "RPBE": -4.422}, {"member": "Cu", "note": "Its own record lists a doubt.", "PBEsol": -4.032, "r²SCAN+rVV10": -4.105, "RPBE": -3.3}, {"member": "Mo", "note": "Its own record lists a doubt.", "PBEsol": -5.856, "r²SCAN+rVV10": -4.758, "RPBE": -4.686}, {"member": "Ru", "note": "Its own record lists a doubt.", "PBEsol": -7.83, "r²SCAN+rVV10": -6.933, "RPBE": -6.48}, {"member": "W", "note": "Its own record lists a doubt.", "PBEsol": -7.273, "r²SCAN+rVV10": -6.404, "RPBE": -6.074}], "agreement": {"margin": 0.02, "all methods": {"on_each_member's_sign": {"agree": 5, "disagree": 0}, "on_each_pair's_order": {"agree": 10, "disagree": 0}}, "r²SCAN+rVV10 against PBEsol": {"on_each_member's_sign": {"agree": 5, "disagree": 0}, "on_each_pair's_order": {"agree": 10, "disagree": 0}, "mean_difference": 0.762, "mean_absolute_difference_as_percent_of_the_mean_size": 12.9, "mean_absolute_difference_in_changes_between_members_as_percent_of_their_mean_size": 27.0}, "RPBE against PBEsol": {"on_each_member's_sign": {"agree": 5, "disagree": 0}, "on_each_pair's_order": {"agree": 10, "disagree": 0}, "mean_difference": 1.14, "mean_absolute_difference_as_percent_of_the_mean_size": 18.5, "mean_absolute_difference_in_changes_between_members_as_percent_of_their_mean_size": 14.0}}}]}